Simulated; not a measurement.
{"formula": "Na3Mg2RhO6", "space_group": "C2/m", "property": "magnetocrystalline anisotropy and orbital moments", "method": {"name": "r²SCAN with spin–orbit coupling, in the projected form, by second variation, and then self-consistently", "program": "dft", "known_error": "Our tests hardly cover such a crystal, and so don't give its error. r²SCAN has no unique form for spins that can tilt. On 60 random magnets with small cells, in the DFT code but with older PAW data and coarser k-meshes, the spin–orbit part in its multicollinear form, which we trust less, differed from the projected form's by a median of 21%, and had the other sign for 6."}, "notes": ["These values belong to the calculated collinear order, which may well not be the real one, and another order would have others.", "With 4d and 5d ions we have set three insulators against measurements, whose sizes are uncertain by a factor of two or three. For SrRu₂O₆ and NaOsO₃ r²SCAN gave the measured easy axis, but a smaller size, by up to about five times, or fifteen with canting left out. For (NH₄)₂ReF₆, with rubidium standing in for its ammonium, it gave about twice the size that a powder's susceptibility suggests, and the other sign.", "The anisotropy is for 0 K, and includes the dipolar energy. We haven't tested the orbital moments against measurements.", "An element's sites are numbered as they come in the structure.", "The remaining notes are on the crystal's structure and ground state.", "r²SCAN can choose the wrong magnetic order, or give one to a crystal that really has none."], "caution": "The crystal's structure or ground state is in some doubt; see the notes after the results.", "structure": {"cell": {"a": 5.24, "b": 9.146, "c": 5.587, "beta": 108.26}, "sites": [["Na", "2a", 0, 0, 0], ["Na", "4g", 0, 0.3303, 0], ["Mg", "4h", 0, 0.1686, 0.5], ["Rh", "2d", 0, 0.5, 0.5], ["O", "4i", 0.254, 0, 0.7], ["O", "8j", 0.2276, 0.3401, 0.7051]], "relaxed_in": "r²SCAN", "starting_structure": "a calculated one from the Alexandria database"}, "values": {"anisotropy_constant_MJ_per_m3": 1.35, "anisotropy_energy_meV_per_magnetic_atom": 1.1, "easy_axis": "b", "hard_axis": "[1 0 −0.92]", "direction_is_clear_of_the_known_error": null, "orbital_moments_μB": {"spins along b": {"Rh": 0.15, "O1": 0.008, "O2": 0.014}, "spins along [1 0 0.95]": {"Rh": 0.123, "O1": 0.009, "O2": 0.013}}}, "ground_state": {"method": "r²SCAN", "program": "dft", "energy_above_hull_meV_per_atom": 0, "magnetic_order": "antiferromagnetic", "kind_of_order_is_decided_in_this_method": false}, "notes_on_the_results": {"notes": ["In the calculated order, spins are parallel out to 5.27 Å, and opposed in all of the Rh–Rh pairs at 5.59 Å and in all at 6.35 Å. The real crystal's pattern can be another.", "These values may be far off, even in sign, since it is an insulator whose Rh has 3 of one spin's d orbitals, and 1 of the other's, over 80% full. If its 4d or 5d ion has four d electrons, as its orbitals' occupations suggest, spin–orbit coupling may really cancel the moment.", "Spin–orbit coupling is added to the collinear state by second variation, and then self-consistently. In r²SCAN the spin moments within atomic spheres are Rh ±0.96, O1 ±0.17, O2 ±0.09 μB. Without spin–orbit coupling, and on a rough k-mesh, the gap is about 0.1 eV. With the coupling, the narrowest in the self-consistent runs is 0.09 eV.", "The easiest direction comes out as b. Spins along [1 0 0.95] cost 1.07 meV per magnetic atom more, and along [1 0 −0.92], the hardest, 7.36. The barrier between the first two is K = 1.35 MJ/m³, to within about 0.16 from the k-points and their smearing.", "In meV per magnetic atom, the energy along [1 0 0.95] less that along b is made of +1.05 from spin–orbit coupling in second variation, +0.01 from making it self-consistent and +0.01 from the dipolar fields between the atoms (without a sample's shape). Half the change in each element's spin–orbit energy is Na +0.00, Mg +0.01, Rh +0.95, O +0.01. That splits what two elements cause together equally between them, and would add up to the first part if second order were exact.", "Orbital moments are means over a site's atoms, projected on orthogonalised (Löwdin) atomic orbitals, in second variation, and positive where parallel to the atom's spin.", "The dipolar part is summed over the spin density of the run without spin–orbit coupling. It leaves out each atom's field on itself, taking an atom to be all the points that lie nearest to it.", "In its projected form, r²SCAN sees the spin density only along the direction that is being tested, so a tilt of the spins away from that direction has no exchange field.", "The finest k-mesh has 3,888 points, with a smearing of 0.1 eV. The directions are compared by their free energies at that smearing. Summing the second variation by tetrahedra, which have no smearing but converge more slowly with the k-mesh, would make the whole energy along [1 0 0.95] less that along b +1.33 meV per magnetic atom, in place of +1.07. The PAW data and the cutoff, of 594 eV, are the defaults of the DFT code.", "The remaining notes are on the crystal's structure and ground state.", "The magnetic order is undecided, since the lowest states are too close to rank with confidence.", "Without a U, the gap in r²SCAN of a compound with moments on an open d shell can be several times too narrow.", "The ground state leaves out spin–orbit coupling, which is strong on Rh, and can change or remove the moments, and with them the order and any gap."]}, "run_times": {"this_property": ["r²SCAN single point (24 atoms, 144 k-points, spin-polarised): 80 s on 16 vCPUs (Intel Xeon).", "NumPy and SciPy, dipolar sum over the spin density: 10 s on 16 vCPUs (Intel Xeon).", "r²SCAN single point with force-theorem magnetic anisotropy, continued from the converged state, 2 runs (24 atoms, 144 k-points, spin-polarised): 8.0 min (1,152-point k-mesh for the non-self-consistent bands) and 12 min (3,888-point k-mesh for the non-self-consistent bands) on 16 vCPUs (Intel Xeon).", "r²SCAN+SOC single point, 4 runs (24 atoms, 1,152 k-points, non-collinear): 7.3 to 16 min each on 16 vCPUs (Intel Xeon), summing to 43 min.", "Together these used 17 vCPU-hours."]}}